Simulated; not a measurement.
{"formula": "Li3ClF2", "space_group": "Immm", "property": "effective masses", "method": {"name": "r²SCAN without spin–orbit coupling or phonons, as the bare bands' conductivity masses, averaged over each edge's carriers at 300 K", "program": "The DFT code and BoltzTraP2 26.3.1", "known_error": "In our tests against HSE06 with spin–orbit coupling, r²SCAN's mean masses were 8% off for the electrons of 12 semiconductors and 13% off for the holes of nine, which were mostly too light."}, "notes": ["A carrier's mass is the harmonic mean over directions.", "The distance to the next band is the least at one k-point, among the states within 0.1 eV of the edge.", "Values are capped at 50 mₑ. A heavier mass is only rough, and the interpolation's noise can make it far too light.", "Coordinates of k are in the reciprocal axes of the conventional cell.", "The remaining notes are on the crystal's structure and ground state.", "The gap of a halide in r²SCAN is typically 25 to 35% too narrow, by our tests."], "values": {"electron_mass_mₑ": 0.68, "electron_masses_by_direction_mₑ": {"along b": 0.54, "along c": 0.73, "along a": 0.87}, "electron_density_of_states_mass_mₑ": 0.69, "effective_density_of_conduction_states_at_300_K_per_cm3": 1.4e+19, "conduction_bottom_at": "Γ", "distance_to_the_next_conduction_band_eV": 2.02, "hole_mass_mₑ": 1.2, "hole_masses_by_direction_mₑ": {"along a": 0.43, "along b": 16, "along c": "over 50"}, "hole_density_of_states_mass_mₑ": 6.7, "effective_density_of_valence_states_at_300_K_per_cm3": 4.3e+20, "valence_top_at": "near k = (0, 0.42, 0.98)", "distance_to_the_next_valence_band_eV": 0.61}, "structure": {"cell": {"a": 3.374, "b": 3.843, "c": 10.316}, "sites": [["Li", "2a", 0, 0, 0], ["Li", "4j", 0.5, 0, 0.2868], ["Cl", "2c", 0.5, 0.5, 0], ["F", "4i", 0, 0, 0.1901]], "relaxed_in": "r²SCAN", "starting_structure": "a calculated one from the Alexandria database"}, "ground_state": {"method": "r²SCAN", "program": "dft", "energy_above_hull_meV_per_atom": 29, "magnetic_order": "none"}, "notes_on_the_results": {"notes": ["Holes, whose edge lies at a point near k = (0, 0.42, 0.98): 0.43 mₑ along a, 15.9 along b and 67 along c, with a harmonic mean of 1.25. Their density-of-states mass, with all bands and valleys, is 6.69 mₑ. At the edge's own wavevector, the next band lies 0.87 eV lower. Among the states within 0.1 eV of the edge, that vertical distance falls to about 0.61 eV."]}, "run_times": {"this_property": ["r²SCAN single point with band energies, 6 runs (6 atoms, 144 k-points): from 4 s (bands at 257 k-points) to 10 s (bands at 143 k-points) on 4 vCPUs, summing to 40 s.", "BoltzTraP2, band interpolation and Boltzmann transport (6 atoms, 2 bands, 645 irreducible k-points): 10 s on 4 vCPUs (AMD EPYC).", "Together these used 3.3 vCPU-minutes."]}}